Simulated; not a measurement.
{"formula": "MgZnTe2", "space_group": "Pmc2_1", "property": "Pockels effect", "method": {"name": "r²SCAN perturbation theory for χ⁽²⁾, the Raman tensors and the Born charges, and r²SCAN+rVV10 finite displacements for the vibrations at Γ, in a clamped cell at 0 K and at low optical frequency", "program": "The DFT code, with our own scripts for combining those by Veithen, Gonze and Ghosez's formula", "known_error": "In our tests on ten bulk crystals with gaps over 1.5 eV in r²SCAN, a main entry was typically 16% from the measured one and 0.6 to 1.3 times it, but three or four times off against films of AlN and GaN, and other entries were rougher."}, "notes": ["r is in Voigt's notation, with x, y and z along a, b and c. Symmetry gives the entries that aren't listed, and all change sign in the inverted crystal.", "Each largest value is over all polarisations of the light and directions of the field. The field's sense, which isn't given, is the one that makes r positive, and its parts' signs follow that.", "A field E changes the refractive index n by −n³rE/2.", "The values leave out spin–orbit coupling.", "The remaining notes are on the crystal's structure and ground state.", "The gap in r²SCAN+rVV10 is typically 20 to 30% too narrow, by our tests.", "With spin–orbit coupling a gap in r²SCAN+rVV10 is usually too narrow, so it needn't be nearer the real one than the gap without."], "values": {"largest_r_pm_per_V": 2.72, "largest_n3r_pm_per_V": 42.4, "largest_n3r_over_the_permittivity_along_the_field_pm_per_V": 4.79, "of_the_largest_r": {"light_polarised": "along c", "field": "along c", "electrons_part_pm_per_V": 2.78, "ions_part_pm_per_V": -0.06, "clamped_permittivity_along_the_field": 8.85, "vibrations_that_give_most": [{"frequency_cm-1": 74, "part_pm_per_V": 0.15, "kinetic_energy": "65% on Te and 26% on Zn"}, {"frequency_cm-1": 242, "part_pm_per_V": -0.14, "kinetic_energy": "83% on Mg and 17% on Te"}, {"frequency_cm-1": 176, "part_pm_per_V": -0.1, "kinetic_energy": "56% on Zn and 44% on Te"}]}, "r_pm_per_V": {"r33": -2.72, "r23": 1.31, "r42": 1.25, "r13": 1.2, "r51": 1.04}, "electrons_parts_pm_per_V": {"r33": -2.78, "r23": 1.24, "r42": 1.2, "r13": 1.07, "r51": 1.06}, "ions_parts_pm_per_V": {"r33": 0.06, "r23": 0.07, "r42": 0.05, "r13": 0.13, "r51": -0.02}, "refractive_indices_for_light_polarised": {"along a": 2.494, "along b": 2.46, "along c": 2.498}}, "structure": {"cell": {"a": 4.402, "b": 7.691, "c": 7.265}, "sites": [["Mg", "2a", 0, 0.1698, 0], ["Zn", "2b", 0.5, 0.3372, 0.4986], ["Te", "2a", 0, 0.1757, 0.3836], ["Te", "2b", 0.5, 0.3449, 0.8629]], "relaxed_in": "r²SCAN+rVV10", "starting_structure": "a calculated one from the Alexandria database"}, "ground_state": {"method": "r²SCAN+rVV10", "program": "dft", "energy_above_hull_meV_per_atom": 21, "magnetic_order": "none"}, "notes_on_the_results": {"notes": ["The electrons' response keeps r²SCAN's own gap, which is about 2.2 eV on its k-mesh, though a mesh can miss the band edges. The cell is clamped, as above its acoustic resonances, so the part that a piezoelectric strain adds is left out.", "The product n³r is largest for about the same light and field as r.", "The ratio of n³r to the clamped permittivity along the field is largest for about the same light and field as r."]}, "run_times": {"this_property": ["r²SCAN DFPT Raman tensors and χ⁽²⁾ with their ground state (8 atoms, 60 k-points, 360-point k-mesh for the density and further k-points of its own for the field's response): 5.0 min on 16 vCPUs (AMD EPYC).", "r²SCAN+rVV10 finite-difference Γ-point phonons with their ground state (8 atoms, 60 k-points): 54 s on 16 vCPUs (Intel Xeon).", "r²SCAN DFPT permittivity and Born charges with their ground state (8 atoms, 60 k-points, 360-point k-mesh for the density and further k-points of its own for the field's response): 37 s on 16 vCPUs (AMD EPYC).", "Together these used 1.7 vCPU-hours."]}}